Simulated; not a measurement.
{"material": "amorphous SiO₂/largely crystalline HfO₂ with an oxide layer of 75% In and 25% Ca", "family": "dipole layers between amorphous silica and largely crystalline hafnia", "design": {"dopant": "Ca", "codopant": "In", "share": 75}, "added_cations_1e14_per_cm2": {"Ca": 1.81, "In": 5.44}, "method": "Learned potentials made this structure. NEP89 quenched the two films, and PET-MAD relaxed them, and then, with every mass set to 25 u, melted the middle of the stack at 5000 K, held it at 3200 K for 4.5 ps, cooled it to 1400 K in 9 ps and then to 100 K, and relaxed it. r²SCAN at 500 eV (PAW, Γ point, dipole correction) then relaxed it for up to 12 steps, towards 0.12 eV/Å. Atoms tagged 0 stayed where the potentials put them, and those tagged 2 moved as one body. The undoped stacks' and crystalline oxides' values were calculated beforehand in the DFT code, with the same PAW files. A threshold shift is the vacuum step of a blank, which is the same stack with a layer of HfO₂, less this stack's.", "check_against_measurements": "This method missed its check: for six elements, differences between mean shifts were 0.32 V off, where 0.25 was allowed and predicting no change gives 0.44. That supports a large change's direction, and not its size. The other quantities are unchecked. No measured shift was compared for Ca. No measured shift was compared for In.", "limits": "There is no silicon channel, gate metal or fixed charge, and the layer was put at the interface by hand. The potentials have no explicit long-range electrostatics. PET-MAD's energies favour large dipoles more than r²SCAN's do, so it probably exaggerates differences between layers. The slab's free faces can set its gap. The melt's height is fixed by an assumed volume for each oxide, which the added thickness mostly repeats.", "note": "This is one small glass. Its step scatters from glass to glass by 0.6 to 1.2 V, depending on the layer, so only the mean of many is a prediction. A state's shares are as the DFT code divides it among the atoms, and another division would give other shares.", "zero_of_the_shifts": "The blank only adds HfO₂ to HfO₂, which should shift nothing, yet its vacuum step lies 0.26 ± 0.05 V from that of the stack with no layer, for an unknown cause. So the zero of these shifts is unsure by about that much, and those from the blank were mostly more negative than the measured ones.", "threshold_shift_of_all_cells_V": {"mean": -0.485, "standard_error": 0.079, "cells": 127, "mean_from_the_stack_with_no_layer": -0.219}, "r2SCAN": {"vacuum_step_hafnia_less_silica_eV": -2.619, "slab_gap_eV": 1.788, "highest_filled_state_shares": {"Si": 0.04, "O": 0.94, "Hf": 0.0, "In": 0.0, "Ca": 0.02}, "lowest_empty_state_shares": {"Si": 0.02, "O": 0.52, "Hf": 0.04, "In": 0.41, "Ca": 0.01}, "threshold_shift_V": 0.707, "largest_force_left_eV_per_angstrom": 0.083, "dopants": {"Ca": {"effective_coordination_number": 3.85, "oxygen_bond_angstrom": 2.249, "share_of_its_oxygens_on_Si": 1.0, "share_of_its_oxygens_on_Hf": 0.0}, "In": {"effective_coordination_number": 4.75, "oxygen_bond_angstrom": 2.14, "share_of_its_oxygens_on_Si": 0.55, "share_of_its_oxygens_on_Hf": 0.45}}, "Si_O_Si_bridges": 39, "oxygens_on_one_Si": 18, "O_O_bonds": 0}, "structure_from_the_learned_potentials": {"cell_angstrom": [10.5, 10.5, 29.0], "elements": "Si Si O O O O Si Si O Si Si Si O O Si O O O O O Si Si Si O Si Si O O Si Si O Si O O O O O Si Si O O O O O O O O O O O Si O Si O O O Si O O O Si O O O O O O O O Si Si O O O O O O O O Hf Hf O Hf Hf O O Hf O O Hf Hf O O O Hf O O O O O O O Hf O O Hf Hf Hf Hf O O Hf Hf O O O Hf Hf O O O O O O Hf O O Hf Hf O O O O Hf O O Hf O O O Hf O Hf O In O In O O O O In Ca Ca O In In O O O O In O", "tags": "0101000101110111110101010110000011101111000110111011010110100001100110101222221122222221122112121212111111122221122122211121221212122111112211111111111111111111111", "positions_angstrom": [[0.085, 1.847, 6.333], [1.091, 8.19, 9.387], [5.733, 1.923, 8.996], [2.316, 5.009, 12.612], [9.48, 2.924, 5.702], [9.494, 8.159, 6.273], [8.336, 3.964, 6.329], [1.198, 7.798, 16.694], [6.788, 7.422, 6.043], [2.826, 6.478, 12.778], [6.926, 2.038, 10.061], [1.453, 8.997, 12.39], [6.843, 3.628, 5.754], [3.658, 7.158, 11.556], [4.923, 8.115, 11.22], [3.926, 6.666, 14.0], [6.303, 7.52, 11.914], [1.011, 9.078, 15.755], [8.656, 5.58, 6.224], [10.44, 7.766, 17.834], [0.212, 9.227, 6.624], [3.732, 2.722, 15.051], [4.4, 2.756, 8.6], [8.993, 4.213, 12.446], [8.275, 7.118, 6.705], [8.833, 7.178, 9.775], [1.424, 9.004, 10.749], [4.267, 8.167, 5.262], [3.259, 9.254, 6.012], [3.869, 7.798, 8.38], [1.657, 8.867, 5.901], [5.261, 3.991, 6.015], [0.604, 2.503, 12.878], [8.334, 5.833, 10.475], [6.208, 5.867, 15.258], [4.216, 2.88, 5.39], [4.892, 9.608, 11.768], [9.691, 3.04, 13.351], [7.687, 8.276, 12.292], [3.582, 3.22, 9.866], [1.594, 2.156, 5.784], [10.28, 0.24, 6.137], [2.362, 7.375, 8.808], [4.916, 8.051, 9.593], [0.102, 9.708, 12.98], [8.092, 7.309, 8.325], [8.355, 1.565, 9.399], [2.596, 9.825, 13.145], [7.202, 3.577, 10.539], [3.715, 9.208, 7.582], [8.571, 4.333, 10.905], [8.542, 8.318, 10.897], [5.203, 6.975, 5.941], [8.283, 7.541, 13.655], [8.313, 3.641, 7.909], [8.643, 1.775, 13.34], [7.366, 0.893, 12.883], [0.012, 2.103, 7.934], [10.437, 7.072, 9.608], [4.516, 6.73, 7.38], [3.172, 1.799, 6.061], [5.078, 5.465, 5.315], [3.427, 1.845, 7.672], [1.495, 7.461, 12.952], [9.848, 3.656, 10.052], [3.462, 0.288, 5.504], [4.916, 3.97, 7.627], [8.668, 6.2, 16.268], [6.73, 1.25, 11.448], [9.313, 2.744, 8.803], [4.579, 5.621, 15.038], [0.502, 9.185, 8.242], [3.586, 1.53, 13.992], [4.179, 4.238, 21.926], [1.702, 2.483, 23.683], [4.511, 5.988, 23.737], [9.761, 2.481, 23.738], [1.703, 5.985, 23.684], [5.161, 4.182, 18.149], [9.103, 6.027, 18.287], [3.068, 9.485, 22.21], [6.951, 9.486, 23.682], [5.656, 7.734, 23.312], [0.405, 4.23, 23.313], [4.179, 0.736, 21.926], [1.651, 7.736, 21.725], [0.404, 7.732, 23.312], [2.171, 2.912, 15.525], [7.771, 0.612, 18.032], [0.407, 0.731, 23.313], [8.319, 9.484, 22.21], [10.288, 0.788, 17.948], [1.134, 6.441, 15.878], [9.431, 0.732, 21.925], [4.001, 2.429, 18.346], [6.902, 7.731, 21.725], [2.684, 0.683, 18.144], [1.702, 9.483, 23.683], [2.755, 9.368, 20.069], [6.953, 5.987, 23.685], [2.616, 4.142, 18.113], [2.401, 7.969, 17.843], [6.554, 4.201, 19.654], [5.443, 2.4, 19.835], [5.216, 0.566, 18.066], [1.293, 7.748, 19.673], [1.291, 4.193, 19.588], [3.068, 5.987, 22.211], [5.654, 0.734, 23.313], [4.51, 9.484, 23.737], [6.949, 2.483, 23.682], [3.99, 9.479, 18.481], [9.139, 9.543, 18.202], [9.762, 5.982, 23.735], [1.651, 4.234, 21.727], [3.819, 5.87, 16.413], [8.318, 2.481, 22.211], [8.319, 5.982, 22.21], [4.508, 2.488, 23.738], [8.023, 9.507, 20.027], [2.704, 2.47, 20.061], [0.204, 9.479, 19.692], [9.429, 4.23, 21.926], [7.807, 2.484, 16.405], [3.069, 2.486, 22.21], [6.901, 0.734, 21.726], [7.992, 2.433, 19.968], [5.654, 4.236, 23.314], [9.049, 2.441, 18.204], [6.899, 4.236, 21.727], [7.89, 4.351, 18.148], [1.651, 0.736, 21.726], [9.43, 7.733, 21.923], [6.516, 7.705, 19.672], [7.794, 7.772, 18.112], [2.729, 6.088, 19.985], [6.57, 0.661, 19.677], [0.206, 5.986, 19.655], [4.18, 7.736, 21.924], [9.761, 9.482, 23.737], [1.253, 0.792, 19.547], [8.014, 6.037, 20.064], [4.028, 5.842, 18.366], [5.422, 9.464, 19.975], [7.128, 7.779, 15.754], [6.256, 1.097, 14.042], [6.447, 0.851, 16.159], [4.602, 2.205, 16.334], [7.689, 9.809, 12.843], [5.647, 9.398, 15.538], [5.487, 5.94, 19.899], [7.781, 4.424, 15.741], [1.409, 0.883, 14.251], [1.91, 3.481, 11.189], [4.449, 4.083, 14.525], [0.955, 4.443, 15.948], [4.594, 10.192, 13.683], [9.734, 3.752, 14.844], [0.15, 2.531, 19.71], [10.362, 4.189, 17.763], [8.613, 9.305, 16.11], [9.833, 8.651, 14.527], [4.995, 7.722, 18.184]]}, "structure_after_r2SCAN": {"cell_angstrom": [10.5, 10.5, 29.0], "elements": "Si Si O O O O Si Si O Si Si Si O O Si O O O O O Si Si Si O Si Si O O Si Si O Si O O O O O Si Si O O O O O O O O O O O Si O Si O O O Si O O O Si O O O O O O O O Si Si O O O O O O O O Hf Hf O Hf Hf O O Hf O O Hf Hf O O O Hf O O O O O O O Hf O O Hf Hf Hf Hf O O Hf Hf O O O Hf Hf O O O O O O Hf O O Hf Hf O O O O Hf O O Hf O O O Hf O Hf O In O In O O O O In Ca Ca O In In O O O O In O", "tags": "0101000101110111110101010110000011101111000110111011010110100001100110101222221122222221122112121212111111122221122122211121221212122111112211111111111111111111111", "positions_angstrom": [[0.085, 1.847, 6.333], [1.066, 8.172, 9.373], [5.733, 1.923, 8.996], [2.127, 4.836, 12.417], [9.48, 2.924, 5.702], [9.494, 8.159, 6.273], [8.336, 3.964, 6.329], [0.662, 7.503, 16.658], [6.788, 7.422, 6.043], [2.574, 6.313, 12.63], [6.924, 1.97, 10.048], [1.242, 8.826, 12.371], [6.843, 3.628, 5.754], [3.462, 7.061, 11.488], [4.724, 8.027, 11.197], [3.586, 6.49, 13.924], [6.067, 7.448, 11.95], [0.595, 8.831, 15.778], [8.656, 5.58, 6.224], [9.881, 7.496, 17.769], [0.212, 9.227, 6.624], [3.392, 2.516, 14.96], [4.4, 2.756, 8.6], [8.92, 4.155, 12.484], [8.275, 7.118, 6.705], [8.784, 7.134, 9.78], [1.349, 8.996, 10.75], [4.267, 8.167, 5.262], [3.259, 9.254, 6.012], [3.869, 7.798, 8.38], [1.657, 8.867, 5.901], [5.261, 3.991, 6.015], [0.411, 2.326, 12.884], [8.303, 5.769, 10.465], [5.809, 5.644, 15.18], [4.216, 2.88, 5.39], [4.623, 9.537, 11.682], [9.509, 2.897, 13.341], [7.476, 8.159, 12.264], [3.586, 3.2, 9.876], [1.594, 2.156, 5.784], [10.28, 0.24, 6.137], [2.362, 7.375, 8.808], [4.898, 7.985, 9.597], [-0.118, 9.547, 12.941], [8.092, 7.309, 8.325], [8.364, 1.547, 9.386], [2.354, 9.549, 13.272], [7.189, 3.476, 10.622], [3.715, 9.208, 7.582], [8.545, 4.28, 10.928], [8.358, 8.239, 10.9], [5.203, 6.975, 5.941], [8.028, 7.35, 13.604], [8.313, 3.641, 7.909], [8.414, 1.672, 13.297], [7.164, 0.76, 12.833], [0.012, 2.103, 7.934], [10.393, 7.083, 9.642], [4.516, 6.73, 7.38], [3.172, 1.799, 6.061], [5.078, 5.465, 5.315], [3.427, 1.845, 7.672], [1.217, 7.254, 12.792], [9.828, 3.62, 10.083], [3.462, 0.288, 5.504], [4.916, 3.97, 7.627], [8.199, 5.961, 16.209], [6.657, 1.056, 11.345], [9.313, 2.744, 8.803], [4.184, 5.418, 14.954], [0.502, 9.185, 8.242], [3.273, 1.387, 13.84], [3.454, 3.984, 21.849], [0.978, 2.229, 23.607], [3.787, 5.734, 23.661], [9.036, 2.227, 23.662], [0.978, 5.732, 23.608], [4.453, 3.941, 18.115], [8.473, 5.762, 18.226], [2.344, 9.231, 22.134], [6.226, 9.233, 23.606], [4.932, 7.48, 23.236], [-0.32, 3.976, 23.237], [3.454, 0.482, 21.85], [0.926, 7.482, 21.648], [-0.321, 7.478, 23.236], [1.86, 2.632, 15.541], [7.149, 0.368, 17.938], [-0.318, 0.477, 23.237], [7.595, 9.23, 22.134], [9.675, 0.553, 17.905], [0.62, 6.164, 15.827], [8.706, 0.478, 21.849], [3.388, 2.153, 18.214], [6.177, 7.478, 21.649], [2.048, 0.429, 18.064], [0.978, 9.229, 23.607], [2.066, 9.131, 20.002], [6.228, 5.733, 23.608], [1.913, 3.962, 17.966], [1.844, 7.598, 17.837], [5.875, 3.962, 19.563], [4.774, 2.13, 19.725], [4.569, 0.288, 17.994], [0.636, 7.48, 19.604], [0.631, 3.95, 19.519], [2.343, 5.733, 22.134], [4.929, 0.48, 23.236], [3.786, 9.23, 23.661], [6.224, 2.229, 23.606], [3.364, 9.227, 18.449], [8.539, 9.29, 18.117], [9.037, 5.728, 23.659], [0.926, 3.98, 21.651], [3.359, 5.613, 16.308], [7.593, 2.227, 22.135], [7.594, 5.728, 22.134], [3.784, 2.234, 23.662], [7.343, 9.256, 19.949], [2.049, 2.256, 19.944], [-0.458, 9.217, 19.616], [8.704, 3.976, 21.85], [7.41, 2.263, 16.296], [2.344, 2.233, 22.134], [6.176, 0.48, 21.65], [7.313, 2.174, 19.899], [4.929, 3.982, 23.238], [8.445, 2.214, 18.161], [6.174, 3.982, 21.651], [7.233, 4.106, 18.083], [0.927, 0.483, 21.649], [8.705, 7.479, 21.847], [5.894, 7.469, 19.572], [7.219, 7.524, 18.031], [2.057, 5.805, 19.931], [5.919, 0.406, 19.584], [-0.474, 5.738, 19.629], [3.455, 7.482, 21.848], [9.036, 9.228, 23.661], [0.609, 0.536, 19.466], [7.326, 5.794, 19.996], [3.383, 5.654, 18.278], [4.753, 9.216, 19.936], [6.742, 7.55, 15.576], [5.988, 0.988, 13.93], [6.033, 0.635, 16.045], [4.255, 1.962, 16.243], [7.503, 9.669, 12.899], [5.332, 9.211, 15.372], [4.817, 5.719, 19.797], [7.444, 4.181, 15.568], [1.124, 0.68, 14.229], [1.875, 3.164, 11.16], [4.073, 3.882, 14.443], [0.632, 4.162, 16.068], [4.336, 10.066, 13.585], [9.471, 3.515, 14.872], [-0.504, 2.278, 19.683], [9.735, 3.938, 17.748], [8.209, 9.064, 16.049], [9.5, 8.526, 14.455], [4.405, 7.512, 18.091]]}, "run_times": ["melt and quench of 2 cells with the learned potential PET-MAD, 64 runs (163 atoms): 2,152 to 5,158 s each on 4 vCPUs (AMD EPYC, Intel Xeon).", "r²SCAN relaxation, 127 runs (163 atoms): 127 to 1,056 s each on 16 vCPUs (AMD EPYC, Intel Xeon).", "HSE06 single point, 4 runs (163 atoms): 449 to 488 s each on 16 vCPUs (AMD EPYC)."]}